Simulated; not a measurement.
{"formula": "Fe3PdPt6", "space_group": "P2_1/m", "property": "Bader charges", "method": {"name": "r²SCAN, with Bader's analysis of the density", "program": "our DFT code", "known_error": "In our tests on over 100 crystals, our DFT code's and VASP's mean charges of an element differed by 0.01 e in the median, and by about 0.3 e at most, in perchlorates, where our DFT code's match a calculation with all the electrons."}, "notes": ["Sites are numbered by element in the order of the structure's list, and are given only where an element's atoms differ by 0.05 e or more.", "A Bader charge is not an oxidation state: in a salt it's usually smaller, and in an alloy it also counts how the atoms share the space.", "Our own script averages the atoms' charges, and gives any maximum of the density on a bond between two like atoms of a non-metal or metalloid to those atoms.", "Electrons between the atoms, as in an electride, count as an atom's unless the density has a maximum there.", "The values leave out spin–orbit coupling.", "The remaining notes are on the crystal's structure and ground state.", "r²SCAN puts the magnetic metals Cr, Fe and Co too low in energy beside many of their compounds, so one that has been made can seem unstable, most of all where that element is among its competing phases.", "r²SCAN can give a metal moments that are too large, or that the real one lacks, and can choose the wrong order."], "structure": {"cell": {"a": 8.625, "b": 3.86, "c": 8.696, "beta": 90.41}, "sites": [["Fe", "2e", 0.0509, 0.25, 0.3998], ["Fe", "2e", 0.2488, 0.25, 0.9944], ["Fe", "2e", 0.8523, 0.25, 0.7986], ["Pd", "2e", 0.4509, 0.25, 0.6001], ["Pt", "2e", 0.1368, 0.25, 0.6967], ["Pt", "2e", 0.3345, 0.25, 0.2919], ["Pt", "2e", 0.5609, 0.25, 0.9026], ["Pt", "2e", 0.6545, 0.25, 0.1969], ["Pt", "2e", 0.7637, 0.25, 0.5044], ["Pt", "2e", 0.9567, 0.25, 0.1004]], "relaxed_in": "r²SCAN", "starting_structure": "a calculated one from the Alexandria database"}, "values": {"mean_charges_e": {"Fe": 0.87, "Pd": 0.09, "Pt": -0.45}, "charges_of_unlike_sites_e": {"Fe1": 0.84, "Fe2": 0.93, "Fe3": 0.83, "Pt1": -0.5, "Pt2": -0.47, "Pt3": -0.38, "Pt4": -0.25, "Pt5": -0.47, "Pt6": -0.62}, "mean_basin_volumes_Å3": {"Fe": 9.8, "Pd": 14.2, "Pt": 16.9}}, "ground_state": {"method": "r²SCAN", "program": "our DFT code", "energy_above_hull_meV_per_atom": 20, "magnetic_order": "ferromagnetic"}, "run_times": {"this_property": ["Our DFT code, r²SCAN single point with Bader charges (20 atoms, 288 k-points, spin-polarised): 3.1 min on 16 vCPUs (Intel Xeon)."]}}